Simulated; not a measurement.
{"formula": "Sr3Au2", "space_group": "R-3", "property": "vacancy", "of": {"defect": "Sr vacancy", "site": ["Sr", "3a", 0, 0, 0], "charge": 0}, "method": {"name": "r²SCAN supercell, relaxed in a fixed cell", "program": "dft", "known_error": "In 25 pure metals the vacancy's energy was 0.3 eV from the measured one on average and up to 1.1 eV off; no alloy or metallic compound was checked, and of magnetic compounds only two oxides, whose O vacancies were 0.3 and 0.9 eV too high."}, "notes": ["It is in a supercell of 60 atoms that repeats every 12.7 Å.", "Its cell was run without spin, so no moment was looked for.", "In the compound the chemical potential of Sr is at most its element's, and wherever it is lower, the vacancy costs less by as much.", "An element's sites are numbered in the order in which the structure lists them.", "The values leave out spin–orbit coupling."], "structure": {"cell": {"a": 9.653, "c": 18.552}, "sites": [["Sr", "3a", 0, 0, 0], ["Sr", "6c", 0, 0, 0.2006], ["Sr", "18f", 0.0115, 0.2624, 0.5931], ["Au", "18f", 0.0239, 0.6115, 0.5673]], "relaxed_in": "r²SCAN", "starting_structure": "a measured one from the Crystallography Open Database"}, "values": {"formation_energy_with_its_atom_put_in_its_element_eV": 0.72, "the_same_with_no_atom_moved_eV": 1.41, "element_as": "fcc Sr (space group Fm-3m, ferromagnetic in r²SCAN, unlike the real metal; the moments lower that metal by about 8 meV per Sr atom)", "change_of_net_moment_muB": null}, "ground_state": {"method": "r²SCAN", "program": "dft", "energy_above_hull_meV_per_atom": 0, "magnetic_order": "none"}, "notes_on_the_results": {"notes": ["Of the sites that DFT relaxed, the cheapest is Sr1.", "Relaxing moves the nearest atoms: 6 Au by 0.22 Å outwards; 8 Sr by 0.21 to 0.33 Å inwards.", "A learned potential (PET-OMat) gave DFT its first guesses, and found no other low minimum by pushing the atoms around this vacancy. From the undistorted crystal, DFT reached the same energy. Also relaxed: Sr2, 0.73 eV higher (its largest move is Sr's 0.45 Å); Sr3, 0.87 eV higher (its largest move is Sr's 0.42 Å). That comparison is only on the relaxation's coarser k-points."]}, "run_times": {"this_property": ["The learned potential PET-OMat, relaxations of a supercell with a vacancy (59 atoms, 3 defect positions): 52 s on 16 vCPUs (AMD EPYC).", "r²SCAN relaxation in a fixed cell, 7 runs (3×3×3 k-mesh): from 45 s (60 atoms, 4 steps) to 4.5 min (59 atoms, 5 steps) on 16 vCPUs (AMD EPYC), summing to 13 min.", "r²SCAN single point, 6 runs: from 9 s (15 atoms, 108 k-points) to 2.1 min (59 atoms, 3×3×3 k-mesh) on 16 vCPUs (AMD EPYC), summing to 5.6 min.", "Together these used 5.2 vCPU-hours.", "Its runs, timed or not, include those on the perfect crystal, but not any shared ones behind its element's energy."]}}